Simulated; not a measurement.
{"formula": "Na2Ca3Cl8", "space_group": "C2/m", "property": "effective masses", "method": {"name": "r²SCAN+rVV10 without spin–orbit coupling or phonons, as the bare bands' conductivity masses, averaged over each edge's carriers at 300 K", "program": "The DFT code and BoltzTraP2 26.3.1", "known_error": "We have no test on bands as narrow as its holes', whose masses depend strongly on the functional, and whose real carriers often hop as small polarons, while in our tests the electrons' masses of 12 semiconductors were 8% off HSE06's."}, "notes": ["A carrier's mass is the harmonic mean over directions.", "The distance to the next band is the least at one k-point, among the states within 0.1 eV of the edge.", "Coordinates of k are in the reciprocal axes of the conventional cell.", "The remaining notes are on the crystal's structure and ground state.", "The gap of a halide in r²SCAN+rVV10 is typically 25 to 35% too narrow, by our tests."], "structure": {"cell": {"a": 12.902, "b": 8.004, "c": 6.944, "beta": 96.79}, "sites": [["Na", "4i", 0.2881, 0, 0.9456], ["Ca", "2a", 0, 0, 0], ["Ca", "4h", 0, 0.2542, 0.5], ["Cl", "4i", 0.1135, 0, 0.3532], ["Cl", "4i", 0.3844, 0, 0.6274], ["Cl", "8j", 0.1233, 0.2306, 0.8511]], "relaxed_in": "r²SCAN+rVV10", "starting_structure": "a calculated one from the Alexandria database"}, "values": {"electron_mass_mₑ": 0.53, "electron_masses_by_direction_mₑ": {"at 9° from c": 0.49, "along b": 0.5, "at 9° from the normal to the bc plane": 0.61}, "electron_density_of_states_mass_mₑ": 0.51, "effective_density_of_conduction_states_at_300_K_per_cm3": 9e+18, "conduction_bottom_at": "Γ", "distance_to_the_next_conduction_band_eV": 0.06, "hole_mass_mₑ": 4.4, "hole_masses_by_direction_mₑ": {"at 19° from the normal to the bc plane": 2.0, "along b": 9.0, "at 19° from c": 15}, "hole_density_of_states_mass_mₑ": 7.2, "effective_density_of_valence_states_at_300_K_per_cm3": 4.8e+20, "valence_top_at": "near k = (0, 0.28, 0)", "distance_to_the_next_valence_band_eV": 0.01}, "ground_state": {"method": "r²SCAN+rVV10", "program": "dft", "energy_above_hull_meV_per_atom": 34, "magnetic_order": "none"}, "run_times": {"this_property": ["r²SCAN+rVV10 single point with band energies, 6 runs (13 atoms, 30 k-points): from 5 s (bands at 48 k-points) to 24 s (bands at 320 k-points) on 16 vCPUs, summing to 80 s.", "r²SCAN+rVV10 single point with band energies (13 atoms, 30 k-points, bands at 1 k-point): 6 s on 4 vCPUs (AMD EPYC).", "BoltzTraP2, band interpolation and Boltzmann transport (13 atoms, 9 bands, 580 irreducible k-points): 22 s on 4 vCPUs (Intel Xeon).", "Together these used 23 vCPU-minutes."]}}